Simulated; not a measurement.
{"formula": "LaY2Ir9", "space_group": "R-3m", "property": "relaxed structure and formation energy", "method": {"name": "r²SCAN", "program": "our DFT code", "known_error": "On alloys and other crystals with few anions or none in our tests, it missed measured formation enthalpies by 0.05 eV per atom and volumes by 1.5% on average. Its competing phases and elements may have used any of our builds. Put on one zero, their energies agreed within 0.13 meV per atom in nine of ten, but about one magnetic run in fifty ended in another state."}, "notes": ["A learned potential took the relaxation's first steps, and DFT finished it. No distortion of lower symmetry was looked for, except any that an order of spins or orbitals brings, so the crystal may be unstable against one.", "The values with spin–orbit coupling rest on a further run, with no atom moved. All the others leave it out. In our tests on six compounds, our DFT code and VASP differed by 0.01 eV per atom on average in the coupling's effect on the formation energy.", "The hull is built from a list of measured and predicted phases of these elements, in the same method. Most of those were relaxed by a learned potential and then loosely by DFT, which in a few left the potential's cell as it was.", "In our tests the cohesive energies of 22 transition metals missed by 0.4 eV per atom on average, and a compound carries its elements' errors in proportion.", "The states at the Fermi level are averaged over about 0.1 eV.", "A label such as Ir1 counts that element's sites, in the structure's order.", "The formation energy is relative to double hcp La, hcp Y (ferromagnetic in r²SCAN, unlike the real metal; the moments lower that metal by about 40 meV per Y atom) and fcc Ir.", "Our list of phases has no other structure of this formula, so none was compared."], "values": {"formation_energy_eV_per_atom": -0.636, "energy_above_hull_meV_per_atom": 0, "cohesive_energy_eV_per_atom": 6.99, "band_gap_eV": 0.0, "states_at_fermi_level_per_eV_per_atom": 0.97, "unenhanced_sommerfeld_coefficient_mJ_per_K2_per_mol_of_atoms": 2.3, "density_g_per_cm3": 15.88, "volume_Å3_per_atom": 17.83, "magnetic_order": "none", "formation_energy_with_spin_orbit_eV_per_atom": -0.647, "band_gap_with_spin_orbit_eV": 0.0, "states_at_fermi_level_with_spin_orbit_per_eV_per_atom": 0.91, "dimensions_of_bonding": 3, "is_polar": false, "nearest_neighbours_Å": {"Ir–Ir": 2.63, "Y–Ir": 3.06, "La–Ir": 3.07}, "neighbours": {"La": "18 Ir (6 at 3.07 and 12 at 3.42 Å) and 2 Y at 3.65 Å", "Y": "12 Ir (6 at 3.06, 3 at 3.15 and 3 at 3.30 Å), 3 Y at 3.38 Å and 1 La at 3.65 Å", "Ir1": "6 Ir at 2.68 Å and 6 Y at 3.15 Å [icosahedron]", "Ir2": "9 Ir (3 at 2.63, 3 at 2.66 and 3 at 3.08 Å) and 3 La at 3.07 Å", "Ir3": "7 Ir at 2.63 to 2.68 Å, 3 Y (2 at 3.06 and 1 at 3.30 Å) and 2 La at 3.42 Å [icosahedron]"}, "lowest_mixture_of_other_formulas": [{"formula": "YIr2", "space_group": "Fd-3m", "share_of_atoms": 0.5, "formation_energy_eV_per_atom": -0.872, "structure_is_from": "the Materials Project"}, {"formula": "LaIr2", "space_group": "Fd-3m", "share_of_atoms": 0.25, "formation_energy_eV_per_atom": -0.781, "structure_is_from": "the Materials Project"}, {"formula": "Ir", "share_of_atoms": 0.25}], "energy_above_that_mixture_meV_per_atom": -5}, "structure": {"cell": {"a": 5.326, "c": 26.137}, "sites": [["La", "3a", 0, 0, 0], ["Y", "6c", 0, 0, 0.1396], ["Ir", "3b", 0, 0, 0.5], ["Ir", "6c", 0, 0, 0.3324], ["Ir", "18h", 0.1658, 0.8342, 0.4157]], "relaxed_in": "r²SCAN", "before_relaxation": {"source": "a calculated one from the Alexandria database", "space_group": "R-3m", "cell": {"a": 5.357, "c": 26.291}, "sites": [["La", "3a", 0, 0, 0], ["Y", "6c", 0, 0, 0.1397], ["Ir", "3b", 0, 0, 0.5], ["Ir", "6c", 0, 0, 0.3328], ["Ir", "18h", 0.1663, 0.8337, 0.4159]]}}, "notes_on_the_results": {"notes": ["The relaxed crystal is itself among the listed phases, one from Alexandria.", "No lower state came from starting with parallel or opposed spins."]}, "run_times": {"relaxation_and_ground_state": ["The learned potential PET-MAD, first guess at the structure, which DFT may not use (12 atoms): 12 s on 4 vCPUs (AMD EPYC).", "Our DFT code, r²SCAN single point, 17 runs (12 atoms): from 11 s (196 k-points, light settings) to 33 s (196 k-points, spin-polarised, light settings) on 4 vCPUs (AMD EPYC), summing to 6.0 min.", "Our DFT code, r²SCAN single point, 4 runs (spin-polarised, light settings): from 18 s (24 atoms, 98 k-points) to 30 s (24 atoms, 100 k-points) on 16 vCPUs (AMD EPYC), summing to 1.7 min.", "Our DFT code, r²SCAN relaxation (12 atoms, 196 k-points, 6 steps): 10 s on 16 vCPUs (AMD EPYC).", "Our DFT code, r²SCAN single point with band energies (12 atoms, 242 k-points, bands at 150 k-points): 13 s on 16 vCPUs (AMD EPYC).", "Our DFT code, r²SCAN single point with density of states (12 atoms, 108 k-points, 864-point k-mesh for the density of states): 6 s on 16 vCPUs (AMD EPYC).", "Our DFT code, r²SCAN+SOC single point with density of states (12 atoms, 108 k-points, 864-point k-mesh for the density of states): 46 s on 16 vCPUs (AMD EPYC).", "Together these used 71 vCPU-minutes."]}}